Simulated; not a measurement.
{"formula": "Na4Ga2S5", "space_group": "P2_1/c", "property": "electric field gradients and quadrupole couplings", "method": {"name": "r²SCAN", "program": "dft", "known_error": "In our tests on 74 crystals, 83 quadrupole couplings of various elements lay typically 10% from the measured ones, and within 25% four times in five, though small ones can be far off."}, "notes": ["The gradients are for atoms at rest. Vzz is the tensor's principal value of largest size. A coupling is the size of eQVzz/h, for the isotope's tabulated quadrupole moment Q (Stone, IAEA, INDC(NDS)-0833, 2021). A site's number counts its element's sites in the structure's order.", "The remaining notes are on the crystal's structure and ground state.", "The gap in r²SCAN is typically 20 to 30% too narrow, by our tests."], "caution": "Some of these results are doubtful; see the notes after them.", "values": {"sites": {"Na1": {"Vzz_1e21_V_per_m2": -0.3, "asymmetry": 0.27, "isotope": "23Na", "quadrupole_coupling_size_MHz": 0.745, "highest_NQR_line_MHz": 0.377}, "Na2": {"Vzz_1e21_V_per_m2": -0.96, "asymmetry": 0.65, "isotope": "23Na", "quadrupole_coupling_size_MHz": 2.41, "highest_NQR_line_MHz": 1.29}, "Na3": {"Vzz_1e21_V_per_m2": 0.66, "asymmetry": 0.27, "isotope": "23Na", "quadrupole_coupling_size_MHz": 1.65, "highest_NQR_line_MHz": 0.834}, "Na4": {"Vzz_1e21_V_per_m2": -0.86, "asymmetry": 0.54, "isotope": "23Na", "quadrupole_coupling_size_MHz": 2.17, "highest_NQR_line_MHz": 1.14}, "Ga1": {"Vzz_1e21_V_per_m2": 7.07, "asymmetry": 0.84, "Vzz_axis": "at 89° to its shortest bond (to S)", "isotope": "69Ga", "quadrupole_coupling_size_MHz": 29.2, "highest_NQR_line_MHz": 16.2}, "Ga2": {"Vzz_1e21_V_per_m2": 3.19, "asymmetry": 0.46, "Vzz_axis": "at 71° to its shortest bond (to S)", "isotope": "69Ga", "quadrupole_coupling_size_MHz": 13.2, "highest_NQR_line_MHz": 6.82}, "S1": {"Vzz_1e21_V_per_m2": 10.5, "asymmetry": 0.2, "isotope": "33S", "quadrupole_coupling_size_MHz": 17.7, "highest_NQR_line_MHz": 8.89}, "S2": {"Vzz_1e21_V_per_m2": 9.03, "asymmetry": 0.64, "isotope": "33S", "quadrupole_coupling_size_MHz": 15.2, "highest_NQR_line_MHz": 8.08}, "S3": {"Vzz_1e21_V_per_m2": -8.48, "asymmetry": 0.99, "isotope": "33S", "quadrupole_coupling_size_MHz": 14.2, "highest_NQR_line_MHz": 8.19}, "S4": {"Vzz_1e21_V_per_m2": 10.0, "asymmetry": 0.24, "isotope": "33S", "quadrupole_coupling_size_MHz": 16.9, "highest_NQR_line_MHz": 8.51}, "S5": {"Vzz_1e21_V_per_m2": -9.86, "asymmetry": 0.43, "isotope": "33S", "quadrupole_coupling_size_MHz": 16.5, "highest_NQR_line_MHz": 8.52}}}, "structure": {"cell": {"a": 7.966, "b": 6.113, "c": 19.849, "beta": 91.26}, "sites": [["Na", "4e", 0.077, 0.2442, 0.0435], ["Na", "4e", 0.1109, 0.5025, 0.2006], ["Na", "4e", 0.3464, 0.5226, 0.7832], ["Na", "4e", 0.4027, 0.5397, 0.6024], ["Ga", "4e", 0.1661, 0.0672, 0.8658], ["Ga", "4e", 0.3456, 0.5864, 0.9636], ["S", "4e", 0.0914, 0.0227, 0.1728], ["S", "4e", 0.1346, 0.0702, 0.4024], ["S", "4e", 0.2576, 0.5635, 0.4706], ["S", "4e", 0.3684, 0.014, 0.7928], ["S", "4e", 0.3892, 0.0242, 0.5745]], "relaxed_in": "r²SCAN", "starting_structure": "a calculated one from the Materials Project"}, "ground_state": {"method": "r²SCAN", "program": "dft", "energy_above_hull_meV_per_atom": 0, "magnetic_order": "none"}, "notes_on_the_results": {"notes": ["By Löwdin's projections, Ga1's p orbital along the axis of Vzz holds 0.57 electrons, and the two across it 0.61 each on average; Ga2's p orbital along the axis of Vzz holds 0.57 electrons, and the two across it 0.58 each on average. These counts move charge from anions to cations, so they compare only between sites with like neighbours, and to about 0.03 electron. In our tests an imbalance of under 0.2 electron followed the gradient poorly.", "Where the asymmetry is near 1, Vzz's sign and axis say little."]}, "run_times": {"this_property": ["r²SCAN single point with electric field gradients (44 atoms, 40 k-points): 20 s on 16 vCPUs (AMD EPYC).", "r²SCAN single point (44 atoms, 40 k-points): 35 s on 16 vCPUs (AMD EPYC).", "Together these used 15 vCPU-minutes."]}}